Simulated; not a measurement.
{"material": "amorphous Hf₅₁Si₂₄Y₁₉La₆ oxide", "nominal_atomic_percent": {"Hf": 17.74, "La": 2.09, "O": 65.22, "Si": 8.35, "Y": 6.61}, "how_its_cells_were_made": "The learned potential PET-MAD-S 1.6 cooled 6 melts of about 100 atoms (starting temperature 4100 to 4500 K) at 90 to 98 K/ps, with its pressure corrected to DFT's, to 45% of their starting temperature, and then to 300 K in a few ps. VASP, in r²SCAN+rVV10 without spin, then relaxed each glass's atoms and volume at 0 K. Springs kept the hot anions from pairing. So fast a quench leaves more disorder than a real glass has, and the composition may really crystallise or unmix.", "cell": "Number 2 of 6. One cell's values scatter about the glass's.", "atoms_in_the_cell": {"Hf": 17, "La": 3, "O": 65, "Si": 8, "Y": 7}, "structure": {"method": "A learned potential's quench, last relaxed in r²SCAN+rVV10 by our DFT code.", "cubic_cell_side_angstrom": 10.883, "positions_angstrom": {"Hf": [[1.97, 0.89, 5.43], [3.27, 5.57, 6.79], [4.1, 1.18, 8.54], [2.26, 9.08, 3.73], [1.05, 0.2, 8.43], [6.44, 10.03, 9.67], [4.62, 4.79, 10.21], [8.76, 5.2, 0.63], [5.08, 2.43, 5.06], [0.67, 8.42, 6.8], [6.45, 3.77, 7.72], [8.08, 1.18, 5.05], [0.17, 3.5, 6.23], [0.02, 10.86, 1.97], [10.49, 2.99, 3.03], [2.87, 3.13, 2.2], [4.42, 10.77, 1.24]], "La": [[5.02, 9.79, 6.33], [0.3, 6.2, 3.14], [5.16, 7.51, 2.05]], "O": [[6.81, 8.09, 5.92], [6.1, 3.4, 3.4], [0.02, 5.17, 0.65], [1.48, 7.39, 10.66], [1.0, 8.97, 1.88], [9.48, 2.04, 6.41], [2.56, 4.23, 0.14], [10.22, 4.46, 4.65], [9.32, 6.44, 9.43], [0.66, 10.43, 6.47], [4.7, 4.03, 6.41], [5.99, 9.5, 0.83], [0.51, 9.15, 8.73], [4.99, 3.03, 8.94], [6.21, 6.2, 3.99], [1.27, 10.78, 3.64], [9.13, 4.06, 9.84], [1.43, 4.25, 2.87], [1.12, 1.95, 1.88], [6.46, 5.25, 9.15], [4.68, 0.18, 10.18], [7.46, 8.63, 2.88], [8.89, 6.83, 3.88], [6.9, 5.61, 6.47], [7.25, 6.32, 1.55], [8.08, 8.81, 9.48], [0.83, 7.99, 4.73], [3.27, 9.09, 0.44], [9.93, 0.84, 8.76], [9.5, 7.16, 1.4], [8.24, 10.82, 6.76], [1.32, 1.9, 7.09], [3.92, 1.31, 6.36], [4.49, 6.93, 5.84], [4.1, 9.61, 2.91], [3.12, 1.47, 0.93], [8.66, 2.55, 3.81], [4.75, 3.75, 1.26], [5.83, 0.23, 8.01], [9.55, 1.49, 1.73], [2.98, 10.3, 8.15], [2.94, 9.86, 5.38], [6.97, 2.92, 5.88], [7.77, 2.24, 8.38], [0.67, 4.88, 9.03], [0.79, 0.18, 0.03], [0.49, 2.78, 10.58], [2.27, 7.34, 7.33], [9.63, 4.66, 7.3], [5.49, 8.41, 8.57], [7.58, 0.45, 10.64], [2.3, 1.57, 9.49], [3.42, 2.23, 3.88], [4.55, 6.61, 0.05], [9.27, 4.56, 2.4], [7.36, 3.46, 0.88], [8.98, 10.66, 3.9], [6.13, 0.66, 4.77], [5.85, 1.34, 1.81], [0.6, 2.21, 4.63], [9.65, 7.88, 6.8], [9.49, 9.78, 1.12], [3.59, 5.58, 8.72], [2.66, 7.28, 2.38], [1.74, 4.71, 6.04]], "Si": [[9.94, 5.05, 8.81], [6.12, 2.97, 1.82], [8.82, 1.2, 7.64], [6.05, 6.66, 5.51], [8.24, 7.3, 2.44], [1.01, 4.37, 10.56], [1.62, 1.6, 0.13], [2.11, 8.11, 1.04]], "Y": [[3.36, 7.91, 9.25], [8.99, 1.99, 10.5], [7.68, 10.67, 1.9], [7.46, 7.21, 8.2], [7.94, 4.57, 4.4], [10.09, 8.43, 10.37], [8.73, 8.78, 5.08]]}}, "density": {"method": "The volume that VASP's r²SCAN+rVV10 gave after the learned potential's quench.", "known_error": "It was 4% from the measured density (root mean square) in 45 oxide glasses and dense films.", "g_per_cm3": 6.88}, "thermal_conductivity": {"method": "Calculated by the harmonic theory of Allen and Feldman, in r²SCAN+rVV10 without spin, by our plane-wave PAW DFT code. That relaxed the cell's atoms again at its volume, to 0.003 eV/Å, and found its force constants by perturbation theory, at 500 eV and Γ. They were interpolated to 4×4×4 wavevectors, with the long-ranged forces of the Born charges. A mode's diffusivity sums its couplings to the others by the heat flux, and we gave that sum's delta function a Gaussian's standard deviation of 1.2 meV, which is four spacings of the lower half of the modes. The modes have Bose–Einstein statistics, and the structure is frozen at every temperature. Anharmonicity, the long free paths of sound waves, any electrons' heat and a film's interfaces are left out.", "known_error": "It usually reads low, and it failed its check on films. For about 55 bulk oxide glasses at room temperature, it gave a median 0.8 of the measured value, and 0.65 to 1.1 for eight in ten. About a quarter of those were measured as diffusivities, which we multiplied by our own heat capacities. For 19 oxide and nitride films the median was 0.8 too, but that range was 0.5 to 1.6, and it predicted the changes between one laboratory's films no better than assuming none. In–Zn and In–Ga–Zn oxides read 0.45 to 0.75, and no oxide of Hf or Zr could be checked. Other temperatures are nearly unchecked, and the cold values can be much lower still, as Si₃N₄'s was at 100 K.", "at_300_k_w_per_m_k": 0.716, "along_x_y_and_z_at_300_k_w_per_m_k": [0.724, 0.692, 0.731], "by_temperature_w_per_m_k": {"100 K": 0.36, "150 K": 0.496, "200 K": 0.594, "250 K": 0.665, "300 K": 0.716, "400 K": 0.779, "500 K": 0.815, "600 K": 0.837}}, "dielectric_response": {"method": "Perturbation theory in r²SCAN+rVV10 by our DFT code, on a shifted 2×2×2 mesh, with the ions' part from the harmonic modes at Γ. One soft mode can dominate that part in a cell.", "known_error": "These weren't themselves checked against measurements. In 356 oxide cells both constants were a median 2% above those of a method in VASP, whose static constant erred by about 25% against measured oxides. That one was 1.6 to 1.8 times too high for five of nine films with much La or Zr, and only 0.4 to 0.6 of the four highest measured constants, those of Nb₂O₅, SrTa₂O₆, LaLuO₃ and a bismuth borate.", "electronic_dielectric_constant": 3.81, "static_dielectric_constant": 15.7, "mean_born_charges_e": {"Hf": 4.82, "La": 4.23, "O": -2.28, "Si": 3.28, "Y": 3.89}}, "run_times": ["r²SCAN+rVV10 relaxation, perturbation theory with a field and Allen–Feldman sums in our DFT code (100 atoms): 787 s on 16 vCPUs (AMD EPYC)."]}